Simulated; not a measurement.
{"formula": "CrVMo2O6", "space_group": "R3", "property": "band gap", "method": {"name": "HSE06, without phonons or spin–orbit coupling", "program": "our DFT code", "known_error": "In our tests on 44 magnetic insulators of 3d metals, HSE06 missed the measured gap, mostly an edge of absorption, by 0.7 eV on average, and was usually too wide."}, "notes": ["Whether the gap is direct is judged in the zone of the magnetic cell, which is twice as large as the crystal's primitive cell and folds its bands.", "An atomic sphere holds only a third to three quarters of a 4d or 5d ion's spin.", "The remaining notes are on the crystal's structure and ground state.", "In r²SCAN+U, our DFT code puts Mo₂O₃, of which our lists have no measured sample, 0.2 eV per Mo below a mixture of Mo and MoO₂, with the metal at its fitted energy. VASP, whose U acts on other orbitals, puts it 0.1 eV above. So the energy of a reaction in which trivalent Mo changes its valence is unsure by a few tenths of an eV per Mo, which can bear on the energy above the hull.", "The gap in r²SCAN+U may be too narrow, but a U on Mo or W can also open a gap in a crystal that is really a metal.", "r²SCAN+U can choose the wrong magnetic order, or give one to a crystal that really has none."], "caution": "Some of these results are doubtful; see the notes after them.", "structure": {"cell": {"a": 5.167, "c": 14.234}, "sites": [["Cr", "3a", 0, 0, 0], ["V", "3a", 0, 0, 0.4971], ["Mo", "3a", 0, 0, 0.1941], ["Mo", "3a", 0, 0, 0.6923], ["O", "9b", 0.0112, 0.3705, 0.2615], ["O", "9b", 0.0219, 0.7051, 0.0935]], "relaxed_in": "r²SCAN+U (U = 1 eV on Cr, 1 eV on V and 2.7 eV on Mo)", "starting_structure": "a calculated one from the Alexandria database"}, "values": {"band_gap_eV": 2.05, "gap_type": "direct", "least_direct_gap_eV": 2.05, "sizes_of_the_largest_moments_within_atomic_spheres_μB": {"Cr": 2.44, "Mo": 1.65, "V": 1.51}}, "ground_state": {"method": "r²SCAN+U", "program": "our DFT code", "energy_above_hull_meV_per_atom": 29, "band_gap_eV": 1.49, "magnetic_order": "antiferromagnetic", "kind_of_order_is_decided_in_this_method": false}, "notes_on_the_results": {"notes": ["HSE06 can hold up moments and open a false gap in a compound of a 4d or 5d metal that is really a metal, as many ruthenates and molybdates are.", "The remaining notes are on the crystal's structure and ground state.", "The magnetic order is undecided, since the lowest states are too close to rank with confidence."]}, "run_times": {"this_property": ["Our DFT code, HSE06 single point with band energies (20 atoms, 32 k-points, bands at 4 k-points, spin-polarised): 82 s on 16 vCPUs (AMD EPYC)."]}}